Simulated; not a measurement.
{"subject": "AlAs with Be on 3.12% of the Al sites (6.8×10²⁰ cm⁻³)", "series": ["Dopants on 3.12% of the Al sites of AlAs (6.8×10²⁰ cm⁻³)", "Be on Al in AlAs"], "host": {"name": "AlAs", "space_group": "F-43m", "conventional_vectors_ang": {"a": [5.679, 0.0, 0.0], "b": [0.0, 0.0, 5.679], "c": [0.0, -5.679, 0.0]}, "about": "Its lattice was relaxed beforehand in our DFT code, with r²SCAN.", "conduction_edge_at": "X", "valence_edge_at": "Γ"}, "cell": {"about": "One neutral dopant in a periodic cell with the undoped lattice, so the dopants form an ordered array, all of them substitutional, with no pairs, clusters or compensating defects. It doesn't show whether so much can be dissolved, or how much of it would be active in a real sample. In particular, one neutral dopant can't form a negative DX centre by taking another's electron.", "formula": "Al31As32Be", "nearest_dopants_apart_ang": 11.4, "vectors_ang": [[11.357, 0.0, 0.0], [0.0, 11.357, 0.0], [0.0, 0.0, 11.357]]}, "structure": {"method": "r²SCAN in VASP 6.6.1 (our patched build), on a k-mesh of 3×3×3, through Γ, with our own optimiser. PBEsol first relaxed 6 starts with no symmetry in a cell of 64 atoms: the dopant on its site, with its neighbours moved out or in, with a bond broken in either of two ways, and shaken. r²SCAN then relaxed the lowest few there, each with the symmetry that it nearly had, and the best once more with no symmetry and a bond stretched. A form with less symmetry is taken only if it's lower by about 0.03 eV. In r²SCAN, a dopant whose valence differs from the replaced atom's began with a moment, and unless one is given lost it, or was lower without it. A hybrid's own relaxation, which wasn't run, might trap a carrier that this leaves free.", "site": "Al site, beside 4 As", "point_group": "-43m", "keeps_the_site's_symmetry": true, "dopant's_move_ang": 0.0, "bonds_ang": ["As 2.313", "As 2.313", "As 2.313", "As 2.313"], "the_replaced_atom's_bonds_ang": ["As 2.459", "As 2.459", "As 2.459", "As 2.459"], "atoms_near_the_dopant_ang": ["Be 0.000 0.000 0.000", "As 1.336 -1.336 -1.336", "As 1.336 1.336 1.336", "As -1.336 -1.336 1.336", "As -1.336 1.336 -1.336", "Al 0.020 2.802 2.802", "Al -0.020 2.802 -2.802", "Al -0.020 -2.802 2.802", "Al 0.020 -2.802 -2.802", "Al 2.802 0.020 2.802", "Al 2.802 -0.020 -2.802", "Al 2.802 2.802 0.020", "Al 2.802 -2.802 -0.020", "Al -2.802 -0.020 2.802", "Al -2.802 0.020 -2.802", "Al -2.802 2.802 -0.020", "Al -2.802 -2.802 0.020"]}, "lattice_strain": {"method": "r²SCAN in VASP 6.6.1 (our patched build): the doped cell's stress, less the undoped cell's and corrected for the plane waves' cutoff and the forces left on its atoms, over the host's stiffness. This is the strain that would free the cell, to first order, averaged over the dopant's orientations. It includes the free carriers' own effect. The bands below are at the undoped lattice, and the gap's further change is the undoped host's under this strain, in r²SCAN.", "known_error": "Against measured lattices, for 17 dopants in Si, Ge, diamond, GaAs, GaSb and two oxides, the median error in the strain over the dopants' density was 0.25 Å³, or 9%, with every sign right, which passed our check. In those oxides, Nb's in SrTiO₃ was 1% too large, and Sn's in In₂O₃ 37% too small. It has no layered host.", "mean_linear_strain_percent": -0.244, "linear_strain_over_the_dopants'_density_ang3": -3.58, "gap's_further_change_eV": -0.011}, "bands": {"method": "Each method is a self-consistent run in VASP 6.6.1 (our patched build) on the structure above, with a Gaussian smearing of 0.08 eV and no spin–orbit coupling. Our own script unfolds its orbitals by projecting them on the host's Bloch states. A doped cell's band edge is where most of the weight of the host's edge state has gone, so the dopant's own states may lie in the gap beyond it. Where the dopant splits degenerate states, an edge or valley is the mean of those that fold onto one k-point of the cell. Changes are from the same cell with no dopant, and an edge's own shift is against the mean potential at the cores of the host's atoms beyond the dopant's neighbours. A share on an atom is that of the weight within all the atoms' spheres. Carriers count as free where over half of their orbital (or 35%, if that gives a whole number of them) lies on the host's few states nearest the edge, or nearly all on its nearest dozen, and the edge itself holds some. Two filled orbitals that share one such state evenly count as one. The plane waves reach 330 eV, with the PAW files Al_GW, As_GW and Be_GW. The undoped host's Fermi surface for that many carriers comes from fine k-meshes of its primitive cell, in the same method, at 0 K, and gives the rigid bands' values. The unfolded band's shift and slope at 4 pairs of k-points then give the values with the dopant, and those with the same carriers in a uniform background in its place. Those points lie away from the array's Bragg planes, on HSE06's surface for the nearest of 0.5, 1, 2 or 3 carriers in the cell. An ordered array also slows an orbital just by mixing in the host's states that it folds nearby, as a random alloy wouldn't. So the slope is divided by that which the same mixture of up to 14 of the nearest would have in the rigid bands. The Fermi level and the edges keep the array's repulsion between those states, except among nearly level ones, whose mean is taken. The optical mass is ne²/ε₀ωp², with ωp unscreened, so a measured plasma edge lies lower by about √ε∞. It has no enhancement by phonons. None of these functionals has the carriers' dynamical screening, which narrows a real doped crystal's gap, and only the hybrid has part of their exchange. The array folds host states near the valence edge onto each other, and the dopant's self-consistent potential mixes them. The scattering potential is the root-mean-square matrix element between those that first become nearly level, about 0.17 eV from the edge and 0.55 Å⁻¹ apart, times the cell's volume. Where a second band is nearly level at the same wavevector, the mean includes the element with it too, which may be zero by symmetry. In the Born approximation the rate of scattering between them goes as its square. It isn't a mobility, and says nothing of scattering between other states. It's left out where the dopant mixes them strongly with further levels.", "known_error": "The masses missed our check against measured plasma energies: for 10 pairs of host and dopant, HSE06's median error was 32%, and the meta-GGAs' 19 to 34%. In HSE06, Mo in In₂O₃ got no mass, and counts as a miss. P in Ge was within 1%, Sn in In₂O₃ about 10% too light, C in GaAs 45% too heavy, and Nb in SrTiO₃ 65% too light. Two labs' masses for Al in ZnO themselves differ by a factor of 1.8. The rise of the absorption edge, or of the Fermi level over the valence edge, missed our check: for 10 donors in oxides and GaN, HSE06's was always above the measured one, by a median of 0.24 eV, or 82%, and the meta-GGAs' by 0.23 to 0.29 eV. It had the right order in 39 of the 41 pairs of one lab's samples that differ by over 0.05 eV. The gap's narrowing by carriers missed our check: for Si in β-Ga₂O₃ and Zn in GaAs, HSE06 gave only about 12% of that inferred from measurements, and the meta-GGAs about 5%. In our tests on F in ZnO and Al in Si, a cutoff of 620 eV with finer grids moved the meta-GGAs' change of gap, Fermi level and mass by at most 1%. For Al in 54 atoms of Si, a finer k-mesh moved HSE06's by 3%, 1% and under 1%. The array's shape matters. For 147 dopants in two shapes of cell, scaled to one concentration, r²SCAN's change of gap differed by a median of 0.012 eV (28% of it), and for one in ten by over 0.04 eV, or more than its own size. Between two shapes of cell, for 120 donors and acceptors in r²SCAN, the dopant's effect on the Fermi level differed by a median of 0.006 eV (2% of its depth), and for one in ten by over 0.04 eV (9%). Its effect on the mass differed by under 4% of the mass for nine in ten.", "HSE06, a screened hybrid": {"k_mesh": "2×2×2, shifted off Γ", "spin": "It was run without spin.", "outcome": "Each dopant gives 1 free hole to the host's valence band, or 6.8×10²⁰ cm⁻³.", "undoped_gap_eV": 2.086, "gap_change_eV": -0.038, "conduction_edge": {"shift_eV": 0.068, "weight_kept_percent": 100, "on_the_dopant_percent": 0.9}, "valence_edge": {"shift_eV": 0.106, "weight_kept_percent": 99, "on_the_dopant_percent": 0.9}, "free_holes": {"with_the_dopant": {"fermi_level_below_the_valence_edge_eV": 0.152, "fermi_level_below_the_conduction_edge_eV": 2.2, "optical_mass_in_electron_masses": 0.518, "unscreened_plasma_energy_eV": 1.35}, "undoped_in_a_uniform_background": {"gap_change_eV": 0.004, "fermi_level_below_the_valence_edge_eV": 0.153, "optical_mass_in_electron_masses": 0.52, "unscreened_plasma_energy_eV": 1.35}, "undoped_with_rigid_bands": {"fermi_level_below_the_valence_edge_eV": 0.15, "optical_mass_in_electron_masses": 0.523, "unscreened_plasma_energy_eV": 1.34, "states_at_the_fermi_level_per_eV_cm3": 6.7e+21}}, "band_at_the_fermi_surface": {"slope_over_the_undoped_band's": 1.01, "at_each_pair_of_k_points": [1.02, 1.01, 1.01, 1.0], "with_only_the_seven_nearest_put_down_to_the_array": 1.0, "with_the_array's_own_slowing": 0.99, "weight_kept_percent": 97, "on_the_dopant_percent": 1.1, "mostly_in_its_shell": "p", "on_the_replaced_atom_when_undoped_percent": 0.5}, "scattering_potential_for_holes_eV_ang3": 29.0}, "r²SCAN, a meta-GGA": {"k_mesh": "6×6×6, shifted off Γ", "spin": "It was run without spin.", "outcome": "Each dopant gives 1 free hole to the host's valence band, or 6.8×10²⁰ cm⁻³.", "undoped_gap_eV": 1.807, "gap_change_eV": -0.016, "conduction_edge": {"shift_eV": 0.067, "weight_kept_percent": 100, "on_the_dopant_percent": 0.9}, "valence_edge": {"shift_eV": 0.083, "weight_kept_percent": 99, "on_the_dopant_percent": 0.9}, "free_holes": {"with_the_dopant": {"fermi_level_below_the_valence_edge_eV": 0.142, "fermi_level_below_the_conduction_edge_eV": 1.933, "optical_mass_in_electron_masses": 0.543, "unscreened_plasma_energy_eV": 1.32}, "undoped_in_a_uniform_background": {"gap_change_eV": 0.025, "fermi_level_below_the_valence_edge_eV": 0.143, "optical_mass_in_electron_masses": 0.545, "unscreened_plasma_energy_eV": 1.31}, "undoped_with_rigid_bands": {"fermi_level_below_the_valence_edge_eV": 0.144, "optical_mass_in_electron_masses": 0.543, "unscreened_plasma_energy_eV": 1.32, "states_at_the_fermi_level_per_eV_cm3": 7e+21}, "rigid_bands'_change_with_spin_orbit_coupling": {"fermi_level's_depth_eV": 0.077, "optical_mass_percent": 26}}, "band_at_the_fermi_surface": {"slope_over_the_undoped_band's": 1.0, "at_each_pair_of_k_points": [1.01, 1.0, 1.0, 1.0], "with_only_the_seven_nearest_put_down_to_the_array": 0.99, "with_the_array's_own_slowing": 0.98, "weight_kept_percent": 97, "on_the_dopant_percent": 1.1, "mostly_in_its_shell": "p", "on_the_replaced_atom_when_undoped_percent": 0.5}, "scattering_potential_for_holes_eV_ang3": 28.0}, "TASK, a meta-GGA made for band gaps": {"k_mesh": "6×6×6, shifted off Γ", "spin": "It was run without spin.", "outcome": "Each dopant gives 1 free hole to the host's valence band, or 6.8×10²⁰ cm⁻³.", "undoped_gap_eV": 2.451, "gap_change_eV": -0.022, "conduction_edge": {"shift_eV": 0.074, "weight_kept_percent": 100, "on_the_dopant_percent": 0.8}, "valence_edge": {"shift_eV": 0.096, "weight_kept_percent": 98, "on_the_dopant_percent": 0.8}, "free_holes": {"with_the_dopant": {"fermi_level_below_the_valence_edge_eV": 0.142, "fermi_level_below_the_conduction_edge_eV": 2.571, "optical_mass_in_electron_masses": 0.546, "unscreened_plasma_energy_eV": 1.31}, "undoped_in_a_uniform_background": {"gap_change_eV": 0.028, "fermi_level_below_the_valence_edge_eV": 0.145, "optical_mass_in_electron_masses": 0.548, "unscreened_plasma_energy_eV": 1.31}, "undoped_with_rigid_bands": {"fermi_level_below_the_valence_edge_eV": 0.145, "optical_mass_in_electron_masses": 0.546, "unscreened_plasma_energy_eV": 1.31, "states_at_the_fermi_level_per_eV_cm3": 6.9e+21}}, "band_at_the_fermi_surface": {"slope_over_the_undoped_band's": 1.0, "at_each_pair_of_k_points": [1.0, 1.0, 1.0, 1.0], "with_only_the_seven_nearest_put_down_to_the_array": 0.99, "with_the_array's_own_slowing": 0.98, "weight_kept_percent": 96, "on_the_dopant_percent": 1.1, "mostly_in_its_shell": "p", "on_the_replaced_atom_when_undoped_percent": 0.5}, "scattering_potential_for_holes_eV_ang3": 33.0}, "LAK, a meta-GGA made for gaps and bonding": {"k_mesh": "6×6×6, shifted off Γ", "spin": "It was run without spin.", "outcome": "Each dopant gives 1 free hole to the host's valence band, or 6.8×10²⁰ cm⁻³.", "undoped_gap_eV": 2.167, "gap_change_eV": -0.022, "conduction_edge": {"shift_eV": 0.068, "weight_kept_percent": 100, "on_the_dopant_percent": 0.8}, "valence_edge": {"shift_eV": 0.09, "weight_kept_percent": 99, "on_the_dopant_percent": 1.0}, "free_holes": {"with_the_dopant": {"fermi_level_below_the_valence_edge_eV": 0.144, "fermi_level_below_the_conduction_edge_eV": 2.289, "optical_mass_in_electron_masses": 0.56, "unscreened_plasma_energy_eV": 1.3}, "undoped_in_a_uniform_background": {"gap_change_eV": 0.021, "fermi_level_below_the_valence_edge_eV": 0.146, "optical_mass_in_electron_masses": 0.562, "unscreened_plasma_energy_eV": 1.29}, "undoped_with_rigid_bands": {"fermi_level_below_the_valence_edge_eV": 0.146, "optical_mass_in_electron_masses": 0.56, "unscreened_plasma_energy_eV": 1.3, "states_at_the_fermi_level_per_eV_cm3": 6.9e+21}}, "band_at_the_fermi_surface": {"slope_over_the_undoped_band's": 1.0, "at_each_pair_of_k_points": [1.0, 1.0, 1.0, 1.0], "with_only_the_seven_nearest_put_down_to_the_array": 0.99, "with_the_array's_own_slowing": 0.98, "weight_kept_percent": 97, "on_the_dopant_percent": 1.3, "mostly_in_its_shell": "p", "on_the_replaced_atom_when_undoped_percent": 0.6}, "scattering_potential_for_holes_eV_ang3": 30.0}, "agreement": "The methods agree on the number of free carriers. At the undoped lattice the gap narrows in HSE06, r²SCAN, TASK and LAK. Against the rigid bands', the optical mass changes by no more than 8% in HSE06, r²SCAN, TASK and LAK."}, "run_times": ["PBEsol relaxation of a doped cell in VASP, 6 runs (64 atoms): 187 to 377 s each on 8 vCPUs (Intel Xeon).", "r²SCAN relaxation of a doped cell in VASP (64 atoms): 375 s on 16 vCPUs (AMD EPYC).", "r²SCAN relaxation of a doped cell in VASP (64 atoms): 734 s on 32 vCPUs (AMD EPYC).", "r²SCAN bands of the doped cell in VASP (64 atoms): 351 s on 16 vCPUs (AMD EPYC).", "r²SCAN stress of the doped cell in VASP (64 atoms): 426 s on 16 vCPUs (AMD EPYC).", "r²SCAN stress of the undoped cell in VASP (64 atoms): 525 s on 16 vCPUs (AMD EPYC).", "r²SCAN bands of the undoped cell in VASP (64 atoms): 530 s on 16 vCPUs (AMD EPYC).", "r²SCAN bands of the undoped cell with carriers in a uniform background in VASP (64 atoms): 531 s on 16 vCPUs (AMD EPYC).", "TASK bands of the doped cell in VASP (64 atoms): 389 s on 16 vCPUs (Intel Xeon).", "TASK bands of the undoped cell in VASP (64 atoms): 527 s on 16 vCPUs (Intel Xeon).", "TASK bands of the undoped cell with carriers in a uniform background in VASP (64 atoms): 395 s on 16 vCPUs (Intel Xeon).", "LAK bands of the doped cell in VASP (64 atoms): 535 s on 16 vCPUs (Intel Xeon).", "LAK bands of the undoped cell in VASP (64 atoms): 725 s on 16 vCPUs (AMD EPYC).", "LAK bands of the undoped cell with carriers in a uniform background in VASP (64 atoms): 463 s on 16 vCPUs (AMD EPYC).", "HSE06 bands of the doped cell in VASP (64 atoms): 941 s on 32 vCPUs (AMD EPYC).", "HSE06 bands of the undoped cell in VASP (64 atoms): 1,492 s on 32 vCPUs (Intel Xeon).", "HSE06 bands of the undoped cell with carriers in a uniform background in VASP (64 atoms): 995 s on 32 vCPUs (Intel Xeon)."]}